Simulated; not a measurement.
{"formula": "BaSr2CaSe4", "space_group": "P2/m", "property": "spin–orbit splittings at the band edges", "method": {"name": "r²SCAN with spin–orbit coupling", "program": "dft", "known_error": "In our tests on 11 semiconductors with no atom heavier than tellurium, r²SCAN's split-off energies were typically 5% under the measured ones (in Carrier and Wei, arXiv:cond-mat/0403409), while its gaps are usually too narrow, and its spin splittings have had only one test against measurement (Sakano et al., arXiv:1205.3005)."}, "notes": ["The bands, and so the gap, were made self-consistent with spin–orbit coupling, with no atom moved.", "The crystal has an inversion, which with time reversal keeps every level twofold, so no band's spins are split.", "The remaining notes are on the crystal's structure and ground state.", "The gap in r²SCAN+rVV10 is typically 20 to 30% too narrow, by our tests."], "values": {"r²SCAN_gap_without_the_coupling_eV": 2.47, "r²SCAN_gap_with_the_coupling_eV": 2.34, "valence_top_at": "Γ", "conduction_bottom_at": "Γ", "valence_split_off_energy_eV": 0.4, "valence_spin_splitting_meV": 0, "valence_spin_splitting_coefficient_α_eV_Å": 0, "conduction_spin_splitting_meV": 0, "conduction_spin_splitting_coefficient_α_eV_Å": 0}, "structure": {"cell": {"a": 7.671, "b": 4.43, "c": 7.68, "beta": 109.43}, "sites": [["Ba", "1a", 0, 0, 0], ["Sr", "1e", 0.5, 0.5, 0], ["Sr", "1g", 0.5, 0, 0.5], ["Ca", "1f", 0, 0.5, 0.5], ["Se", "2m", 0.2462, 0, 0.737], ["Se", "2n", 0.2553, 0.5, 0.2639]], "relaxed_in": "r²SCAN+rVV10", "starting_structure": "a calculated one from the Alexandria database"}, "ground_state": {"method": "r²SCAN+rVV10", "program": "dft", "energy_above_hull_meV_per_atom": 40, "magnetic_order": "none"}, "notes_on_the_results": {"notes": ["Without the coupling, the valence edge at Γ has three levels within 28 meV. With it, the second pair of levels there lies 22 meV lower than the first, and the third 415 meV lower. That fits one threefold level which the crystal field has split, with a split-off energy of 403 meV, though the levels' orbitals weren't examined.", "Without the coupling, the conduction edge isn't a threefold level that lies clear of the other bands, so it gets no split-off energy."]}, "run_times": {"this_property": ["r²SCAN single point, 2 runs (8 atoms): 10 s (36 k-points) and 20 s (144 k-points) on 4 vCPUs (AMD EPYC).", "r²SCAN single point with band energies, 2 runs (8 atoms, 36 k-points): 14 s (bands at 20 k-points) and 27 s (bands at 108 k-points) on 4 vCPUs (AMD EPYC).", "r²SCAN+SOC single point with band energies (8 atoms, 36 k-points, with a search for the band edges over many further k-points): 17 s on 16 vCPUs (AMD EPYC).", "Together these used 9.3 vCPU-minutes."]}}